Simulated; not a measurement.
{"formula": "Rh2O3", "space_group": "R-3c", "property": "an insulator's quasiparticle gap, as photoemission measures it", "method": {"name": "G₀W₀, starting from the crystal as relaxed in r²SCAN", "program": "dft", "settings": {"start": "HSE06"}, "as_run": ["G₀W₀ from HSE06, by the DFT code, on the structure that r²SCAN relaxed in the DFT code, with the screening's full dependence on frequency and without spin–orbit coupling or phonons."], "by_quantity": ["band gap, least direct gap: G₀W₀ from HSE06"], "in_general": "One step of many-body perturbation theory corrects a starting functional's band edges for screened exchange and correlation. Excitons, phonons and spin–orbit coupling, which usually lower absorption edges, are left out. Started from r²SCAN it averaged 0.1 eV above 24 simple solids' measured gaps, and started from HSE06 0.3, scattering by 0.2. From r²SCAN, shallow filled d levels left gaps too narrow, by 1.4 eV in CuCl and 0.5 in ZnO, probably partly because our basis is incomplete. The DFT code calculates the quasiparticle levels. Our own scripts extrapolate them in plane waves and k-points, interpolate the corrections onto the crystal's denser bands, and for heavy atoms may estimate spin–orbit coupling from its effect in r²SCAN."}, "notes": ["G₀W₀ from HSE06, by the DFT code, on the structure that r²SCAN relaxed in the DFT code, with the screening's full dependence on frequency and without spin–orbit coupling or phonons."], "values": {"band_gap_by_G₀W₀_from_HSE06_in_eV": 2.56, "least_direct_gap_by_G₀W₀_from_HSE06_in_eV": 2.71, "excess_of_the_least_direct_gap_over_the_band_gap_by_G₀W₀_from_HSE06_in_eV": 0.16}, "structure": {"cell": {"a": 5.139, "c": 13.879}, "sites": [["Rh", "12c", 0, 0, 0.151], ["O", "18e", 0.2998, 0, 0.25]], "relaxed_in": "r²SCAN", "starting_structure": "a calculated one from the Materials Project"}, "notes_on_the_results": {"notes": ["Band gap by G₀W₀: 2.56 eV, indirect, from Γ to the zone-boundary point k = (0, 0.5, 1). The least direct gap is 2.71 eV, at a point near k = (0, 0.27, 0.36). Here k is in the reciprocal axes of the conventional cell.", "In HSE06, G₀W₀'s two edge states lie 2.53 eV apart. With bare exact exchange in place of HSE06's exchange and correlation they would lie 11.9 eV apart, so screening takes back 9.4 eV. The quasiparticles' weights Z are 0.75 at the top and 0.77 at the bottom.", "Convergence: 128 k-points, with the screening and the empty bands cut off at 100 eV, give an unconverged 2.38 eV. Extrapolating the mesh, from 64 and 128 points, changes that by 0.00 eV. Extrapolating the basis, by runs with harder PAW files and cutoffs of up to 400 eV on a coarser mesh, from r²SCAN, and by a remainder that is fitted to higher cutoffs in small cells, changes it by +0.18 eV. The numerical error is about ±0.06 eV, mostly from the basis.", "Spin–orbit coupling changes r²SCAN's gap by under 0.02 eV."], "on_the_method": {"caveats": ["The numerical error is about ±0.06 eV, mostly from the basis."], "uncertainty_of_the_calculation": {"band gap": "0.06 eV"}}}, "run_times": {"this_calculation": ["G₀W₀@HSE06 quasiparticle energies with their ground state (10 atoms, 4×4×4 k-mesh, 292 bands, 100 eV screening cutoff): 5.6 min on 4 vCPUs (Intel Xeon).", "G₀W₀@HSE06 quasiparticle energies with their ground state (10 atoms, 128 k-points, 292 bands, 100 eV screening cutoff): 3.9 min on 16 vCPUs (AMD EPYC).", "G₀W₀@r²SCAN quasiparticle energies with their ground state, 4 runs (10 atoms, 4 k-points): from 6 s (292 bands, 100 eV screening cutoff) to 17 min (1,974 bands, 400 eV screening cutoff) on 4 vCPUs (Intel Xeon), summing to 20 min.", "r²SCAN single point with band energies, 2 runs (10 atoms, 6×6×6 k-mesh): 6 s (bands at 21 k-points) and 8 s (bands at 1 k-point) on 4 vCPUs (Intel Xeon).", "r²SCAN+SOC single point with band energies (10 atoms, 162 k-points, with a search for the band edges over many further k-points): 85 s on 16 vCPUs (Intel Xeon).", "Together these used 3.1 vCPU-hours."]}}